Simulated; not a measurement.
{"formula": "In2V2O7", "space_group": "Cm", "property": "piezoelectric response", "method": {"name": "r²SCAN+U (U = 1 eV on V), from the Berry phases and stresses of strained cells, the Born charges and the vibrations at Γ, at 0 K, with those charges from Berry phases, and with the electronic permittivity in HSE06, in its magnetic order", "program": "dft", "known_error": "In our tests of r²SCAN on three crystals like wurtzite, d₃₃ was 2 to 20% from the measured one, and a soft crystal's coefficients, or those whose electrons' and atoms' parts largely cancel, can be much further off; none of those tests was on a magnet."}, "notes": ["Perturbation theory here doesn't take r²SCAN with spin, so the electronic permittivity, on which k² and g rest in part, is HSE06's. In our tests HSE06's electronic permittivity was 5% below the measured one in MnO, and 7 to 25% below PBEsol+U's in four oxides.", "The coefficients are the independent ones of one domain, in Voigt's notation, with x along a and y in the plane of a and b. e is for a held strain, and d for a free crystal.", "The remaining notes are on the crystal's structure and ground state.", "The crystal's structure is within 0.1 Å of space group C2/m.", "r²SCAN+U can choose the wrong magnetic order, or give one to a crystal that really has none.", "A U can give moments to a compound with one d electron that really has none, as it does the metal SrVO₃, and VO₂, whose ions really pair.", "With a U, an order of the d orbitals can distort a crystal far more than it really does."], "caution": "Some of these results are doubtful; see the notes after them.", "values": {"largest_longitudinal_e_C_per_m2": 1.53, "largest_longitudinal_d_pC_per_N": 8.1, "largest_shear_d_pC_per_N": 8.6, "size_of_hydrostatic_d_pC_per_N": 4.5, "largest_longitudinal_g_mV_m_per_N": 24.2, "largest_thickness_coupling_k2_percent": 2.8, "largest_shear_thickness_coupling_k2_percent": 2.1, "largest_clamped_film_e31f_C_per_m2": 0.69, "largest_harvesting_figure_GPa": 1.8, "e_C_per_m2": {"e11": 1.01, "e12": 0.21, "e13": 0.72, "e15": -0.52, "e24": 0.11, "e26": 0.05, "e31": -0.51, "e32": -0.03, "e33": -0.1, "e35": 0.29}, "d_pC_per_N": {"d11": 3.5, "d12": -1.9, "d13": 2.7, "d15": -8.5, "d24": 2.1, "d26": 0.7, "d31": -2.3, "d32": 0.4, "d33": 0.5, "d35": 5.1}, "elastic_constants_GPa": {"C11": 266, "C12": 122, "C13": 110, "C22": 183, "C23": 117, "C33": 203, "C44": 51.0, "C55": 54.6, "C66": 48.3, "C15": -2.0, "C25": 21.2, "C35": -1.3, "C46": 7.4}}, "structure": {"cell": {"a": 6.355, "b": 9.128, "c": 5.142, "beta": 100.13}, "sites": [["In", "4b", 0, 0.187, 0], ["V", "2a", 0.2478, 0, 0.6016], ["V", "2a", 0.7478, 0, 0.397], ["O", "2a", 0.0725, 0, 0.2741], ["O", "2a", 0.5008, 0, 0.5006], ["O", "2a", 0.9277, 0, 0.7229], ["O", "4b", 0.2301, 0.3325, 0.2127], ["O", "4b", 0.2712, 0.1662, 0.7982]], "relaxed_in": "r²SCAN+U (U = 1 eV on V)", "starting_structure": "a calculated one from the Alexandria database"}, "ground_state": {"method": "r²SCAN+U", "program": "dft", "energy_above_hull_meV_per_atom": 26, "magnetic_order": "ferromagnetic", "kind_of_order_is_decided_in_this_method": false}, "notes_on_the_results": {"notes": ["For one entry of the Born tensor of the site O2, r²SCAN+U gives 4.49 e and HSE06 gives −3.08 e. So large a difference is rare in our runs, and either calculation's Born charges may be far off, as may any figure that rests on them.", "The longitudinal e is largest in size along (x, y, z) = (−0.86, 0.00, 0.52), at −1.53 C/m². Of that, −0.10 comes from the electrons with the atoms held, and −1.43 from the atoms' shifts, to which the vibration at 129 cm⁻¹ (44% V, 41% O and 14% In, by kinetic energy) gives −0.81.", "A plate's most nearly longitudinal thickness vibration has a coupling k² of up to 2.8%, with the plate's normal along (x, y, z) = (−0.74, 0.00, 0.68). Along it, the static permittivity with the cell held is 35.5, and the stiffness against stretching is 233 GPa. A shear thickness vibration's k² is up to 2.1%, with the normal along (x, y, z) = (−0.23, 0.00, 0.97). Its motion is along (x, y, z) = (0.96, 0.00, 0.27), with an e of 0.44 C/m² in size and a stiffness at zero field of 56.2 GPa. The static permittivity along that normal is 18.5.", "In a film that its substrate holds in the plane, the transverse coefficient e₃₁,f, which is the charge on its faces for a stretch in the plane, is up to 0.69 C/m² in size, with the film's normal along (x, y, z) = (0.91, 0.00, 0.42). With that normal, e₃₁,f is +0.69 C/m² for a stretch along (x, y, z) = (−0.42, 0.00, 0.91), against +0.03 for one across that. Of the +0.69, +0.04 comes from the electrons with the atoms held, and +0.65 from the atoms' shifts. The harvesting figure e₃₁,f²/ε is up to 1.8 GPa, with the normal along (x, y, z) = (0.10, 0.00, 0.99), where e₃₁,f is 0.46 C/m² in size and the film's relative permittivity is 13.2.", "In size, the largest longitudinal d is 8.1 pC/N, along (x, y, z) = (−0.82, 0.00, 0.58). The largest voltage coefficient g of a plate with electrodes on its faces, which is d over the free crystal's permittivity, both along its normal, is 24.2 mV m/N, along (x, y, z) = (−0.69, 0.00, 0.73). The largest shear coefficient of any cut is 8.6 pC/N in size, with the field along (x, y, z) = (−1.00, 0.00, 0.07), and the shear in a plane that contains the field. The hydrostatic coefficient, which is the polarisation that an equal pressure on all sides gives, is 4.5 pC/N in size.", "For comparison, the crystal was relaxed again and calculated wholly in PBEsol, with a U of 2.4 eV on V. Its volume there is the same. That gives a largest longitudinal e of 0.70 C/m² and d of 4.5 pC/N. That relaxation, and any run in PBEsol with phonons or Berry phases, count in this record's times, but not in its values.", "The remaining notes are on the crystal's structure and ground state.", "The crystal's relaxation began in space group C2/m with 11 atoms in the primitive cell, and didn't keep that symmetry.", "The magnetic order is undecided, since the lowest states are too close to rank with confidence.", "The gap depends on the order: in r²SCAN+U and on the same k-points, another state, with opposed spins and no net moment, has a gap that is 0.28 eV wider."]}, "run_times": {"this_property": ["r²SCAN+U finite-difference Γ-point phonons with their ground state (11 atoms, 288 k-points, spin-polarised): 23 min on 16 vCPUs (AMD EPYC).", "r²SCAN+U single point with Berry-phase polarisation, 48 runs (11 atoms, spin-polarised): from 55 s (392 k-points) to 2.8 min (576 k-points) on 16 vCPUs (AMD EPYC), summing to 83 min.", "HSE06 single point (11 atoms, 64 k-points, spin-polarised): 2.8 min on 16 vCPUs (AMD EPYC).", "HSE06 DFPT permittivity and Born charges with their ground state (11 atoms, 64 k-points, spin-polarised): 26 min on 32 vCPUs (AMD EPYC).", "PBEsol+U single point, 5 runs (11 atoms, spin-polarised): from 5 s (36 k-points, light settings) to 38 s (288 k-points) on 4 vCPUs, summing to 79 s.", "PBEsol+U search for the lowest filling of the orbitals, 2 runs (11 atoms, 3×3×3 k-mesh, spin-polarised, light settings): 9 to 40 s each on 4 vCPUs (Intel Xeon 6975P-C).", "PBEsol+U relaxation (11 atoms, 144 k-points, spin-polarised, 8 steps): 25 s on 4 vCPUs (AMD EPYC 9R45).", "PBEsol+U relaxation (11 atoms, 288 k-points, spin-polarised, 2 steps): 12 s on 16 vCPUs (AMD EPYC).", "PBEsol+U single point with band energies, 2 runs (11 atoms, 288 k-points, spin-polarised): 32 s (bands at 21 k-points) and 55 s (bands at 243 k-points) on 4 vCPUs (AMD EPYC 9R45).", "PBEsol+U DFPT Γ-point phonons, permittivity and Born charges with their ground state (11 atoms, 288 k-points, 288-point k-mesh for the field's response in a reduced basis, 1,408-point k-mesh for the sum of the electric susceptibility, spin-polarised): 45 min on 16 vCPUs (AMD EPYC).", "PBEsol+U single point with Berry-phase polarisation, 9 runs (11 atoms, 576 k-points, spin-polarised): 68 s to 2.2 min each on 16 vCPUs (AMD EPYC), summing to 15 min.", "Together these used 59 vCPU-hours."]}}